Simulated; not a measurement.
{"material": "amorphous SiO₂/largely crystalline HfO₂ with an oxide layer of 75% Sr and 25% V", "family": "dipole layers between amorphous silica and largely crystalline hafnia", "design": {"dopant": "V", "codopant": "Sr", "share": 75}, "added_cations_1e14_per_cm2": {"Sr": 5.44, "V": 1.81}, "method": "Learned potentials made this structure. NEP89 quenched the two films, and PET-MAD relaxed them, and then, with every mass set to 25 u, melted the middle of the stack at 5000 K, held it at 3200 K for 4.5 ps, cooled it to 1400 K in 9 ps and then to 100 K, and relaxed it. r²SCAN at 500 eV (PAW, Γ point, dipole correction) then relaxed it for up to 12 steps, towards 0.12 eV/Å. Atoms tagged 0 stayed where the potentials put them, and those tagged 2 moved as one body. The undoped stacks' and crystalline oxides' values were calculated beforehand in the DFT code, with the same PAW files. A threshold shift is the vacuum step of a blank, which is the same stack with a layer of HfO₂, less this stack's.", "check_against_measurements": "This method missed its check: for six elements, differences between mean shifts were 0.32 V off, where 0.25 was allowed and predicting no change gives 0.44. That supports a large change's direction, and not its size. The other quantities are unchecked. Measured with Sr alone, in other stacks: the most negative of five caps of unknown dose (Kirsch et al., Applied Physics Letters, 2008), whose shifts were 0.25 to 0.6 V in size (Sivasubramani et al., VLSI Symposium 2007). No measured shift was compared for V.", "limits": "There is no silicon channel, gate metal or fixed charge, and the layer was put at the interface by hand. The potentials have no explicit long-range electrostatics. PET-MAD's energies favour large dipoles more than r²SCAN's do, so it probably exaggerates differences between layers. The slab's free faces can set its gap. The melt's height is fixed by an assumed volume for each oxide, which the added thickness mostly repeats.", "note": "This is one small glass. Its step scatters from glass to glass by 0.6 to 1.2 V, depending on the layer, so only the mean of many is a prediction. A state's shares are as the DFT code divides it among the atoms, and another division would give other shares.", "zero_of_the_shifts": "The blank only adds HfO₂ to HfO₂, which should shift nothing, yet its vacuum step lies 0.26 ± 0.05 V from that of the stack with no layer, for an unknown cause. So the zero of these shifts is unsure by about that much, and those from the blank were mostly more negative than the measured ones.", "threshold_shift_of_all_cells_V": {"mean": -0.966, "standard_error": 0.083, "cells": 128, "mean_from_the_stack_with_no_layer": -0.702}, "r2SCAN": {"vacuum_step_hafnia_less_silica_eV": -1.086, "slab_gap_eV": 3.176, "highest_filled_state_shares": {"O": 0.94, "Si": 0.04, "Hf": 0.0, "Sr": 0.01, "V": 0.0}, "lowest_empty_state_shares": {"O": 0.29, "Si": 0.01, "Hf": 0.02, "Sr": 0.01, "V": 0.67}, "threshold_shift_V": 0.118, "largest_force_left_eV_per_angstrom": 0.221, "dopants": {"Sr": {"effective_coordination_number": 5.65, "oxygen_bond_angstrom": 2.559, "share_of_its_oxygens_on_Si": 0.31, "share_of_its_oxygens_on_Hf": 0.62}, "V": {"effective_coordination_number": 3.95, "oxygen_bond_angstrom": 1.732, "share_of_its_oxygens_on_Si": 0.11, "share_of_its_oxygens_on_Hf": 0.44}}, "Si_O_Si_bridges": 45, "oxygens_on_one_Si": 6, "O_O_bonds": 0}, "structure_from_the_learned_potentials": {"cell_angstrom": [10.5, 10.5, 29.0], "elements": "O O O Si O O Si O O Si Si Si O O Si Si O Si O Si O Si Si Si O O Si O Si O O O Si Si O O Si O O Si O O Si O O O O O O O O O O Si O Si Si O O Si O O O O O O O O Si O O O O Hf Hf O O O O O O O O Hf Hf O O Hf O O O Hf O O O O Hf Hf O O O O Hf O Hf O O O Hf O Hf Hf O O O O O Hf Hf Hf O O O Hf Hf O O Hf O Hf O O O Hf O Hf O O O O Hf O Hf O O O Sr O Sr Sr O Sr Sr O O O V O Sr O V O O", "tags": "0110111100111100010000100000110111010111101111010000110011100111100010102121122122212112121111111122221112222122121112211221221112222211211222111111111111111111111", "positions_angstrom": [[9.99, 1.163, 5.203], [6.521, 0.962, 10.672], [5.296, 4.857, 11.855], [6.334, 0.602, 6.993], [10.16, 8.193, 9.139], [7.909, 5.058, 12.482], [8.2, 3.674, 11.695], [0.688, 8.987, 11.245], [8.33, 4.993, 7.696], [7.31, 4.896, 8.96], [0.035, 1.572, 9.072], [4.564, 8.282, 9.811], [8.755, 7.625, 11.287], [0.606, 2.418, 10.324], [10.016, 8.405, 7.584], [2.273, 7.023, 6.813], [2.165, 5.665, 5.915], [7.105, 7.445, 10.933], [5.89, 4.426, 8.279], [10.462, 2.546, 5.992], [2.137, 4.033, 7.985], [7.879, 7.685, 5.77], [3.061, 1.558, 12.683], [8.198, 4.75, 6.079], [9.816, 9.944, 7.083], [5.176, 10.099, 6.441], [4.969, 8.501, 6.663], [7.59, 0.715, 5.975], [6.072, 1.472, 12.14], [7.082, 6.302, 9.774], [8.616, 7.689, 7.207], [4.526, 2.019, 12.079], [0.384, 2.298, 11.954], [9.714, 8.754, 10.557], [2.608, 6.528, 8.338], [7.88, 3.88, 10.116], [9.007, 10.452, 5.758], [1.869, 2.693, 12.594], [3.261, 4.645, 10.181], [7.725, 0.491, 9.713], [2.461, 0.381, 11.713], [3.49, 7.952, 6.219], [3.9, 5.521, 11.349], [8.603, 9.89, 10.489], [8.918, 1.502, 9.33], [6.057, 5.423, 14.42], [8.546, 9.016, 5.006], [9.783, 3.561, 12.112], [6.987, 0.029, 8.358], [0.841, 7.789, 6.862], [8.214, 6.169, 5.236], [1.482, 3.083, 5.632], [4.168, 6.983, 10.689], [6.378, 5.487, 12.901], [6.249, 7.796, 5.925], [5.566, 3.624, 6.88], [2.088, 5.173, 9.153], [6.492, 7.082, 12.409], [0.996, 0.204, 9.314], [2.477, 4.132, 6.4], [10.492, 2.224, 7.575], [6.13, 0.444, 13.393], [6.075, 8.634, 10.466], [3.225, 9.242, 9.941], [2.881, 5.659, 12.629], [5.664, 2.043, 7.193], [4.088, 3.887, 6.252], [4.992, 8.235, 8.252], [1.87, 9.966, 10.526], [6.736, 4.058, 5.832], [0.767, 5.472, 9.951], [9.41, 3.754, 5.649], [3.539, 0.55, 21.98], [8.462, 0.611, 19.846], [2.127, 5.806, 22.465], [2.278, 5.73, 20.344], [4.709, 5.814, 19.689], [8.748, 2.308, 23.944], [8.749, 9.304, 23.946], [0.502, 2.508, 15.883], [1.012, 0.557, 22.18], [6.263, 4.058, 22.18], [0.69, 9.308, 23.992], [6.251, 5.729, 18.409], [10.043, 0.556, 23.572], [7.564, 5.769, 20.184], [6.906, 0.573, 18.47], [2.128, 9.306, 22.465], [7.596, 4.083, 18.128], [8.748, 5.808, 23.947], [5.176, 9.674, 16.196], [8.848, 4.163, 19.762], [2.357, 4.055, 18.16], [10.212, 1.075, 12.693], [10.214, 4.233, 18.32], [7.723, 2.416, 20.39], [3.522, 7.588, 19.815], [6.039, 2.704, 17.593], [8.791, 7.551, 21.987], [3.498, 9.304, 23.938], [8.791, 0.552, 21.989], [0.689, 2.307, 23.993], [6.533, 9.091, 17.738], [2.403, 9.394, 20.308], [1.023, 5.739, 18.625], [6.264, 0.559, 22.179], [3.538, 4.054, 21.982], [1.01, 4.056, 22.177], [4.791, 7.556, 23.567], [3.209, 6.934, 15.119], [7.379, 9.308, 22.472], [2.126, 2.308, 22.464], [7.593, 9.256, 20.387], [5.937, 2.307, 23.993], [4.289, 1.908, 16.718], [10.069, 1.697, 19.422], [10.135, 6.097, 20.037], [4.79, 0.556, 23.565], [10.043, 4.056, 23.571], [2.275, 2.644, 16.646], [2.346, 2.209, 20.337], [1.013, 7.556, 22.179], [6.264, 7.558, 22.181], [3.56, 3.985, 19.814], [4.791, 4.056, 23.566], [5.938, 5.806, 23.994], [5.207, 4.448, 17.371], [5.218, 0.871, 15.198], [4.976, 8.749, 19.102], [7.378, 2.308, 22.471], [3.496, 2.305, 23.935], [3.498, 5.808, 23.936], [0.691, 5.805, 23.991], [10.043, 7.556, 23.571], [0.884, 5.64, 14.477], [9.135, 7.854, 19.934], [3.54, 7.552, 21.98], [1.987, 0.77, 17.798], [10.128, 9.595, 19.672], [8.788, 4.055, 21.989], [7.378, 5.807, 22.473], [5.938, 9.309, 23.993], [1.22, 0.594, 19.573], [8.736, 6.945, 15.217], [10.396, 6.802, 17.263], [7.915, 9.268, 16.171], [2.387, 8.853, 16.448], [3.363, 1.084, 14.22], [4.637, 0.483, 19.926], [9.458, 0.716, 14.938], [8.242, 7.872, 18.17], [9.56, 4.623, 15.994], [0.175, 5.945, 12.083], [6.8, 1.895, 15.877], [7.229, 2.607, 12.418], [2.375, 7.314, 18.257], [9.292, 7.998, 16.375], [2.924, 4.108, 15.302], [6.145, 7.737, 14.824], [6.003, 7.201, 17.165], [2.564, 5.543, 14.439], [5.03, 2.748, 19.422], [0.001, 9.061, 15.792]]}, "structure_after_r2SCAN": {"cell_angstrom": [10.5, 10.5, 29.0], "elements": "O O O Si O O Si O O Si Si Si O O Si Si O Si O Si O Si Si Si O O Si O Si O O O Si Si O O Si O O Si O O Si O O O O O O O O O O Si O Si Si O O Si O O O O O O O O Si O O O O Hf Hf O O O O O O O O Hf Hf O O Hf O O O Hf O O O O Hf Hf O O O O Hf O Hf O O O Hf O Hf Hf O O O O O Hf Hf Hf O O O Hf Hf O O Hf O Hf O O O Hf O Hf O O O O Hf O Hf O O O Sr O Sr Sr O Sr Sr O O O V O Sr O V O O", "tags": "0110111100111100010000100000110111010111101111010000110011100111100010102121122122212112121111111122221112222122121112211221221112222211211222111111111111111111111", "positions_angstrom": [[9.99, 1.163, 5.203], [6.484, 1.062, 10.638], [5.122, 5.071, 12.213], [6.334, 0.602, 6.993], [10.161, 8.281, 9.147], [7.805, 5.148, 12.555], [8.141, 3.799, 11.729], [0.684, 9.081, 11.25], [8.33, 4.993, 7.696], [7.31, 4.896, 8.96], [-0.006, 1.627, 9.065], [4.578, 8.367, 9.796], [8.74, 7.691, 11.216], [0.546, 2.574, 10.232], [10.016, 8.405, 7.584], [2.273, 7.023, 6.813], [2.165, 5.665, 5.915], [7.097, 7.512, 10.869], [5.89, 4.426, 8.279], [10.462, 2.546, 5.992], [2.137, 4.033, 7.985], [7.879, 7.685, 5.77], [2.995, 1.786, 12.539], [8.198, 4.75, 6.079], [9.816, 9.944, 7.083], [5.176, 10.099, 6.441], [4.969, 8.501, 6.663], [7.59, 0.715, 5.975], [6.018, 1.594, 12.089], [7.068, 6.322, 9.756], [8.616, 7.689, 7.207], [4.499, 2.22, 11.995], [0.341, 2.502, 11.853], [9.705, 8.86, 10.558], [2.608, 6.528, 8.338], [7.826, 3.921, 10.151], [9.007, 10.452, 5.758], [1.842, 2.934, 12.401], [3.318, 4.717, 10.203], [7.697, 0.548, 9.708], [2.464, 0.534, 11.638], [3.49, 7.952, 6.219], [3.854, 5.666, 11.374], [8.591, 9.992, 10.533], [8.874, 1.561, 9.296], [6.32, 5.896, 14.605], [8.546, 9.016, 5.006], [9.736, 3.751, 12.074], [6.987, 0.029, 8.358], [0.841, 7.789, 6.862], [8.214, 6.169, 5.236], [1.482, 3.083, 5.632], [4.253, 7.057, 10.66], [6.354, 5.75, 13.057], [6.249, 7.796, 5.925], [5.566, 3.624, 6.88], [2.116, 5.172, 9.154], [6.473, 7.238, 12.348], [0.968, 0.285, 9.324], [2.477, 4.132, 6.4], [10.492, 2.224, 7.575], [5.977, 0.615, 13.37], [6.102, 8.737, 10.404], [3.221, 9.305, 9.949], [2.651, 5.997, 12.427], [5.664, 2.043, 7.193], [4.088, 3.887, 6.252], [4.992, 8.235, 8.252], [1.86, 10.053, 10.512], [6.736, 4.058, 5.832], [0.776, 5.464, 9.911], [9.41, 3.754, 5.649], [3.183, 1.396, 21.422], [8.123, 1.448, 19.325], [1.77, 6.653, 21.907], [1.934, 6.556, 19.781], [4.41, 6.718, 19.396], [8.391, 3.154, 23.387], [8.393, 10.15, 23.388], [0.203, 3.306, 15.417], [0.655, 1.404, 21.622], [5.906, 4.905, 21.622], [0.333, 10.154, 23.434], [5.897, 6.568, 18.062], [9.687, 1.403, 23.014], [7.238, 6.617, 19.708], [6.484, 1.428, 18.054], [1.771, 10.153, 21.908], [7.216, 4.982, 17.615], [8.392, 6.655, 23.389], [4.888, 10.391, 16.052], [8.531, 5.024, 19.241], [1.962, 4.821, 17.661], [10.193, 1.269, 12.571], [9.83, 5.052, 17.769], [7.438, 3.282, 19.814], [3.121, 8.397, 19.298], [5.769, 3.454, 17.371], [8.434, 8.398, 21.43], [3.141, 10.151, 23.38], [8.435, 1.398, 21.431], [0.333, 3.154, 23.435], [6.275, 9.814, 17.548], [2.003, 10.195, 19.758], [0.713, 6.505, 18.079], [5.907, 1.406, 21.622], [3.182, 4.9, 21.424], [0.654, 4.903, 21.619], [4.435, 8.403, 23.009], [3.271, 7.624, 14.666], [7.023, 10.154, 21.915], [1.769, 3.154, 21.907], [7.247, 10.041, 19.742], [5.581, 3.153, 23.435], [4.061, 2.64, 16.499], [9.691, 2.473, 18.721], [9.824, 6.862, 19.528], [4.434, 1.402, 23.008], [9.687, 4.902, 23.013], [1.921, 3.356, 16.254], [1.944, 3.011, 19.774], [0.656, 8.402, 21.621], [5.908, 8.405, 21.624], [3.374, 4.872, 19.194], [4.435, 4.903, 23.008], [5.581, 6.653, 23.436], [4.633, 5.166, 17.426], [5.026, 1.527, 15.068], [4.648, 9.52, 18.765], [7.021, 3.154, 21.914], [3.14, 3.151, 23.378], [3.142, 6.654, 23.379], [0.334, 6.652, 23.434], [9.687, 8.402, 23.013], [0.801, 6.391, 14.362], [8.872, 8.635, 19.434], [3.184, 8.399, 21.422], [1.696, 1.506, 17.304], [9.776, 10.416, 19.181], [8.432, 4.902, 21.431], [7.022, 6.654, 21.916], [5.581, 10.155, 23.435], [0.839, 1.416, 19.054], [8.47, 7.883, 14.714], [10.055, 7.628, 16.811], [7.634, 10.113, 15.932], [2.174, 9.645, 15.822], [3.168, 1.385, 14.102], [4.04, 1.286, 19.236], [9.055, 1.495, 14.712], [7.913, 8.487, 17.727], [8.904, 5.461, 15.562], [0.13, 6.115, 11.968], [6.563, 2.691, 15.608], [7.231, 2.666, 12.435], [2.081, 8.067, 17.657], [9.005, 8.84, 15.969], [2.868, 4.736, 14.983], [5.915, 8.5, 14.493], [5.635, 7.992, 16.797], [2.459, 6.204, 14.231], [4.769, 3.469, 19.222], [-0.279, 9.927, 15.464]]}, "run_times": ["melt and quench of 2 cells with the learned potential PET-MAD, 64 runs (163 atoms): 2,560 to 5,248 s each on 4 vCPUs (AMD EPYC, Intel Xeon).", "r²SCAN relaxation, 128 runs (163 atoms): 107 to 1,574 s each on 16 vCPUs (AMD EPYC, Intel Xeon).", "HSE06 single point, 4 runs (163 atoms): 439 to 1,027 s each on 16 vCPUs (AMD EPYC, Intel Xeon)."]}